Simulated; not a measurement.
{"formula": "AgCl", "space_group": "Fm-3m", "property": "the elastic constants, and the bulk, shear and Young's moduli, in HSE06+D3", "method": {"name": "small strains in HSE06, starting from the crystal as relaxed in HSE06+D3", "program": "dft", "run_in": "HSE06+D3", "as_run": ["The DFT code strained the relaxed crystal in HSE06+D3. Its stresses are corrected for a coarse k-mesh by runs of r²SCAN+rVV10."], "in_general": "The crystal is relaxed in HSE06, with D3 dispersion if its ground state is in HSE06+D3 or has layers, chains or molecules, and strained slightly along each independent direction, in its magnetic order. Each cell's atoms are relaxed on a coarse k-mesh, and r²SCAN's change of stress on a fine one corrects for that, except in magnetic, correlated or nearly gapless insulators. The moduli are Hill's means at 0 K. The DFT code relaxes the crystal and each strained cell's atoms, and gives the stresses. Our own scripts combine them and fit the constants."}, "notes": ["The DFT code strained the relaxed crystal in HSE06+D3. Its stresses are corrected for a coarse k-mesh by runs of r²SCAN+rVV10."], "caution": "Some of these results are doubtful; see the notes after them.", "structure": {"cell": {"a": 5.491}, "sites": [["Ag", "4a", 0, 0, 0], ["Cl", "4b", 0.5, 0.5, 0.5]], "relaxed_in": "HSE06+D3", "starting_structure": "a measured one from the Crystallography Open Database"}, "values": {"bulk_modulus_in_HSE06+D3_in_GPa": 51, "shear_modulus_in_HSE06+D3_in_GPa": 10, "Young's_modulus_in_HSE06+D3_in_GPa": 27}, "notes_on_the_results": {"notes": ["Elastic constants in GPa (atoms relaxed under strains of about 1%): C₁₁ = 75.9, C₁₂ = 38.7, C₄₄ = 5.9.", "A polycrystal, by Hill's mean: bulk modulus 51.1 GPa, shear modulus 9.6 GPa, Young's modulus 27.0 GPa, Poisson's ratio 0.41. The crystal is so anisotropic that the mean is only a rough guide, since Reuss's and Voigt's bounds put the shear modulus between 8.1 and 11.0 GPa.", "Held at the hybrid's lattice and not its own, and with its atoms relaxed, r²SCAN+rVV10 gives a bulk modulus of 56.9 GPa and a shear modulus of 8.5 GPa."]}, "run_times": {"this_calculation": ["r²SCAN+rVV10 relaxation in a fixed cell for the elastic constants, 3 runs (2 atoms, 432 k-points, 1 step): 9 to 13 s each on 4 vCPUs (Intel Xeon), summing to 35 s.", "HSE06+D3 relaxation in a fixed cell for the elastic constants, 2 runs (2 atoms, 5×5×5 k-mesh, 1 step): 4 to 5 s each on 16 vCPUs (Intel Xeon).", "r²SCAN+rVV10 single point for the elastic constants, 4 runs (2 atoms): from 4 s (5×5×5 k-mesh) to 21 s (432 k-points) on 4 vCPUs (Intel Xeon), summing to 50 s.", "Together these used 8.1 vCPU-minutes."]}}